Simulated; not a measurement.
{"material": "amorphous SiO₂/largely crystalline HfO₂ with an oxide layer of 50% Gd and 50% La, at 10.9×10¹⁴ cations/cm²", "family": "thinner and thicker dipole layers between amorphous silica and largely crystalline hafnia", "design": {"dopant": "Gd", "codopant": "La", "share": 50, "cations": 12}, "added_cations_1e14_per_cm2": {"Gd": 5.44, "La": 5.44}, "method": "Learned potentials made this structure. NEP89 quenched the two films, and PET-MAD relaxed them, and then, with every mass set to 25 u, melted the middle of the stack at 5000 K, held it at 3200 K for 4.5 ps, cooled it to 1400 K in 9 ps and then to 100 K, and relaxed it. r²SCAN in VASP at 420 eV (PAW, Γ point, dipole correction) then relaxed it for up to 12 steps, towards 0.12 eV/Å. Atoms tagged 0 stayed where the potentials put them, and those tagged 2 moved as one body. A threshold shift is the vacuum step of a blank, which is the same stack with a layer of HfO₂, less this stack's. The learned potential is poor for open 4f shells, so it melted Y in place of Gd, and only the DFT relaxation tells the two apart. There Gd is trivalent, with its 4f electrons held in the core, so their levels are left out of the gap. Our DFT code has no PAW file of Eu, Gd or Yb with 4f in the core, so VASP calculated these cells. The undoped ones are our DFT code's. The blank's layer has as many cations as this one. What HSE06 adds to the blank is taken from a blank with eight. No cell was tested for whether bonds still join the silica to the hafnia.", "check_against_measurements": "At this dose the method failed its check. With La, Al and Y, mean shifts from the blank were 0.37 V off, where predicting no shift gives 0.29, though the three came out in the measured order. From the stack with no layer, which wasn't the check's zero, they were 0.20 V off. The measured values were interpolated or scaled from other doses, and the other elements and quantities are unchecked at this one. Measured with Gd alone, in other stacks: about −0.35 V from a cap of unknown dose, though +0.11 V without the gate's silicon overlayer (Caraveo-Frescas et al., Applied Physics Letters, 2012). Measured with La alone, in other stacks: −55 mV for each 10¹⁴/cm² (Suarez-Segovia et al., IEEE Electron Device Letters), and −0.35 V from a cap of unknown dose (Sato et al., VLSI Symposium 2008).", "limits": "There is no silicon channel, gate metal or fixed charge, and the layer was put at the interface by hand. The potentials have no explicit long-range electrostatics. PET-MAD's energies favour large dipoles more than r²SCAN's do, so it probably exaggerates differences between layers. The slab's free faces can set its gap. The melt's height is fixed by an assumed volume for each oxide, which the added thickness mostly repeats.", "note": "This is one small glass. Its step scatters from glass to glass by 0.6 to 1.2 V, depending on the layer, so only the mean of many is a prediction. A state's shares are of its weight inside VASP's PAW spheres, and another division would give other shares.", "zero_of_the_shifts": "The blank only adds HfO₂ to HfO₂, which should shift nothing, yet its vacuum step lies 0.41 ± 0.05 V from that of the stack with no layer, for an unknown cause. So the zero of these shifts is unsure by about that much, and those from the blank were mostly more negative than the measured ones.", "threshold_shift_of_all_cells_V": {"mean": -0.717, "standard_error": 0.077, "cells": 127, "mean_from_the_stack_with_no_layer": -0.307}, "r2SCAN": {"vacuum_step_hafnia_less_silica_eV": -0.753, "slab_gap_eV": 4.237, "highest_filled_state_shares": {"Si": 0.0, "O": 0.93, "Hf": 0.06, "Gd": 0.0, "La": 0.0}, "lowest_empty_state_shares": {"Si": 0.0, "O": 0.15, "Hf": 0.69, "Gd": 0.08, "La": 0.08}, "threshold_shift_V": -1.09, "largest_force_left_eV_per_angstrom": 0.315, "dopants": {"Gd": {"effective_coordination_number": 5.93, "oxygen_bond_angstrom": 2.331, "share_of_its_oxygens_on_Si": 0.5, "share_of_its_oxygens_on_Hf": 0.57}, "La": {"effective_coordination_number": 5.76, "oxygen_bond_angstrom": 2.454, "share_of_its_oxygens_on_Si": 0.59, "share_of_its_oxygens_on_Hf": 0.53}}, "Si_O_Si_bridges": 37, "oxygens_on_one_Si": 23, "O_O_bonds": 0}, "structure_from_the_learned_potentials": {"cell_angstrom": [10.5, 10.5, 31.0], "elements": "Si O O O O Si O Si O O O O O O O O Si O O O O Si Si O Si Si Si Si O O O O O O O O O Si O O O Si Si O O O Si O Si Si Si Si O O Si O O O O O O O Si Si O O Si Si O Si O O Hf O O O Hf O O Hf O Hf Hf Hf O O O Hf Hf Hf O O O O O O O O O O O Hf O Hf Hf O O O Hf Hf O Hf O Hf O O O O O Hf Hf O O O O O Hf O O O O Hf Hf O Hf O O O O O O O Hf Hf Gd O Gd Gd La O O O O O O O O La O Gd O O La O La O O La Gd O O O La Gd", "tags": "111110011001101000000000011101110111111111001001100110110110101100000001212111111121211212121212122122221121111111212222212221112212211122221222111111111111111111111111111111", "positions_angstrom": [[9.734, 9.111, 11.674], [8.584, 6.405, 14.351], [6.954, 8.751, 14.696], [0.264, 7.822, 11.708], [4.227, 0.078, 10.539], [8.188, 0.898, 6.884], [1.486, 5.811, 5.235], [2.726, 10.485, 11.251], [2.054, 5.958, 12.542], [5.612, 6.841, 7.232], [10.018, 4.666, 8.495], [10.493, 2.661, 11.993], [8.01, 3.954, 13.367], [2.063, 1.444, 7.855], [8.787, 8.985, 10.391], [3.98, 1.221, 5.907], [5.26, 0.381, 6.478], [0.76, 6.857, 7.551], [5.217, 0.581, 8.078], [10.128, 4.132, 5.988], [8.543, 2.496, 7.211], [6.962, 6.324, 8.03], [1.515, 7.2, 6.145], [6.756, 0.891, 6.072], [4.861, 9.972, 9.186], [0.799, 6.244, 11.546], [9.849, 1.572, 11.026], [9.673, 0.195, 15.936], [9.312, 0.175, 5.91], [2.639, 1.355, 12.139], [7.66, 6.146, 11.781], [4.493, 4.439, 15.042], [3.102, 7.544, 6.358], [10.216, 9.176, 15.881], [7.037, 1.55, 17.746], [2.789, 9.22, 12.227], [6.27, 9.396, 9.806], [4.914, 5.879, 15.727], [1.779, 10.384, 9.947], [10.404, 1.614, 9.471], [6.477, 5.682, 9.424], [8.364, 1.197, 18.57], [1.259, 4.335, 5.949], [4.125, 8.691, 8.493], [1.178, 5.833, 9.993], [7.865, 5.227, 7.165], [2.407, 1.551, 6.225], [5.109, 6.78, 11.629], [6.253, 5.805, 11.019], [0.943, 5.465, 8.372], [9.067, 4.085, 7.244], [7.746, 9.156, 9.182], [10.348, 0.101, 11.659], [0.387, 9.993, 7.774], [7.747, 9.92, 13.893], [0.302, 1.146, 15.308], [1.448, 0.438, 5.529], [8.332, 0.476, 15.033], [4.43, 10.086, 17.75], [7.754, 7.709, 8.463], [5.861, 7.69, 17.166], [8.077, 10.421, 8.229], [8.502, 5.5, 13.01], [3.494, 1.763, 13.492], [0.643, 8.482, 5.592], [5.111, 9.277, 6.153], [0.287, 9.986, 6.151], [4.492, 8.036, 7.036], [2.027, 2.975, 5.491], [0.948, 0.635, 8.776], [1.867, 4.512, 7.452], [10.086, 5.455, 12.427], [8.406, 9.721, 24.226], [8.539, 2.751, 22.036], [4.525, 9.714, 25.712], [9.746, 8.14, 20.036], [0.119, 8.704, 21.632], [0.951, 4.912, 15.677], [6.475, 4.316, 20.729], [1.852, 5.823, 20.252], [9.556, 6.691, 16.826], [3.967, 7.925, 21.536], [0.571, 0.96, 25.323], [4.257, 0.883, 21.526], [7.291, 0.972, 23.943], [1.235, 6.714, 18.473], [3.616, 4.744, 19.931], [5.822, 0.967, 25.337], [7.584, 7.449, 16.133], [3.163, 6.206, 24.232], [8.594, 4.844, 18.938], [1.716, 9.708, 25.751], [3.156, 6.024, 22.093], [4.525, 6.209, 25.714], [3.189, 9.746, 22.125], [1.718, 6.205, 25.751], [8.027, 0.06, 19.697], [6.97, 6.221, 25.765], [1.72, 2.706, 25.75], [8.398, 6.226, 22.046], [4.575, 4.465, 23.749], [0.573, 7.958, 25.328], [4.571, 0.962, 23.751], [0.572, 4.458, 25.326], [4.456, 1.464, 18.451], [7.07, 7.393, 19.669], [4.528, 2.717, 25.706], [5.58, 6.552, 21.797], [10.018, 4.724, 17.471], [10.203, 8.267, 18.09], [4.094, 7.492, 19.591], [8.979, 0.912, 21.365], [3.78, 2.749, 22.101], [8.714, 4.534, 20.936], [9.818, 0.972, 23.739], [0.279, 0.142, 21.031], [9.822, 7.966, 23.744], [4.575, 7.957, 23.754], [9.775, 9.721, 25.697], [5.822, 4.468, 25.339], [8.408, 6.221, 24.232], [4.927, 3.212, 17.499], [7.293, 7.969, 23.946], [6.971, 2.719, 25.759], [6.968, 9.719, 25.756], [1.736, 7.737, 21.065], [4.705, 4.562, 21.655], [8.511, 9.524, 22.115], [2.044, 0.958, 23.935], [9.777, 6.216, 25.705], [5.564, 1.142, 20.094], [8.406, 2.722, 24.228], [3.161, 9.708, 24.233], [5.634, 9.193, 21.231], [7.127, 7.793, 21.549], [2.487, 2.569, 14.511], [9.82, 4.469, 23.743], [2.049, 7.956, 23.942], [7.293, 4.474, 23.948], [2.045, 4.457, 23.937], [3.014, 1.236, 19.944], [9.779, 2.717, 25.699], [5.824, 7.965, 25.341], [3.161, 2.709, 24.228], [6.319, 9.234, 18.756], [9.307, 2.119, 19.572], [6.744, 2.455, 12.122], [1.091, 1.391, 18.942], [6.749, 3.126, 15.948], [8.259, 1.697, 10.925], [1.033, 3.621, 18.154], [6.715, 0.245, 12.99], [3.877, 5.93, 16.998], [0.236, 4.9, 20.789], [2.655, 1.682, 17.359], [4.767, 6.824, 14.417], [5.742, 4.342, 11.485], [0.612, 7.045, 14.755], [8.924, 9.096, 13.097], [2.787, 3.802, 16.605], [4.009, 0.392, 14.215], [9.542, 0.7, 17.507], [0.074, 3.182, 14.133], [2.351, 8.177, 15.664], [4.878, 8.812, 13.024], [8.979, 3.566, 16.26], [4.726, 2.708, 13.084], [5.782, 5.626, 18.809], [3.116, 8.009, 17.746], [6.495, 5.524, 16.217], [1.281, 9.565, 18.109], [8.221, 8.772, 17.528], [2.311, 10.49, 15.765], [4.108, 5.077, 12.91]]}, "structure_after_r2SCAN": {"cell_angstrom": [10.5, 10.5, 31.0], "elements": "Si O O O O Si O Si O O O O O O O O Si O O O O Si Si O Si Si Si Si O O O O O O O O O Si O O O Si Si O O O Si O Si Si Si Si O O Si O O O O O O O Si Si O O Si Si O Si O O Hf O O O Hf O O Hf O Hf Hf Hf O O O Hf Hf Hf O O O O O O O O O O O Hf O Hf Hf O O O Hf Hf O Hf O Hf O O O O O Hf Hf O O O O O Hf O O O O Hf Hf O Hf O O O O O O O Hf Hf Gd O Gd Gd La O O O O O O O O La O Gd O O La O La O O La Gd O O O La Gd", "tags": "111110011001101000000000011101110111111111001001100110110110101100000001212111111121211212121212122122221121111111212222212221112212211122221222111111111111111111111111111111", "positions_angstrom": [[9.737, 9.056, 11.631], [8.423, 6.203, 14.174], [6.815, 8.554, 14.48], [0.214, 7.739, 11.689], [4.213, 0.074, 10.523], [8.188, 0.898, 6.884], [1.486, 5.811, 5.235], [2.703, 10.452, 11.216], [1.886, 5.855, 12.583], [5.612, 6.841, 7.232], [10.018, 4.666, 8.495], [10.498, 2.608, 11.944], [7.909, 3.749, 13.175], [2.063, 1.444, 7.855], [8.836, 8.971, 10.322], [3.98, 1.221, 5.907], [5.26, 0.381, 6.478], [0.76, 6.857, 7.551], [5.217, 0.581, 8.078], [10.128, 4.132, 5.988], [8.543, 2.496, 7.211], [6.962, 6.324, 8.03], [1.515, 7.2, 6.145], [6.756, 0.891, 6.072], [4.861, 9.972, 9.186], [0.71, 6.159, 11.506], [9.852, 1.496, 11.017], [9.488, -0.103, 15.755], [9.312, 0.175, 5.91], [2.644, 1.323, 12.092], [7.457, 5.97, 11.685], [4.346, 4.401, 15.034], [3.102, 7.544, 6.358], [9.904, 8.837, 15.694], [6.855, 1.275, 17.544], [2.711, 9.152, 12.136], [6.27, 9.39, 9.794], [4.808, 5.91, 15.744], [1.783, 10.354, 9.904], [10.386, 1.591, 9.457], [6.411, 5.593, 9.342], [8.139, 0.848, 18.381], [1.259, 4.335, 5.949], [4.125, 8.691, 8.493], [1.198, 5.805, 9.974], [7.865, 5.227, 7.165], [2.407, 1.551, 6.225], [4.922, 6.626, 11.479], [6.062, 5.631, 10.913], [0.943, 5.465, 8.372], [9.067, 4.085, 7.244], [7.748, 9.156, 9.174], [10.388, 0.032, 11.646], [0.387, 9.993, 7.774], [7.586, 9.756, 13.718], [0.164, 0.81, 15.157], [1.448, 0.438, 5.529], [8.167, 0.301, 14.862], [4.068, 9.83, 17.392], [7.754, 7.709, 8.463], [5.495, 7.32, 16.662], [8.077, 10.421, 8.229], [8.37, 5.295, 12.832], [3.443, 1.641, 13.496], [0.643, 8.482, 5.592], [5.111, 9.277, 6.153], [0.287, 9.986, 6.151], [4.492, 8.036, 7.036], [2.027, 2.975, 5.491], [0.948, 0.635, 8.776], [1.867, 4.512, 7.452], [9.934, 5.356, 12.251], [8.084, 9.152, 23.908], [8.212, 2.178, 21.791], [4.204, 9.145, 25.395], [9.487, 7.663, 19.834], [-0.022, 8.15, 21.359], [0.724, 4.671, 15.574], [6.181, 3.743, 20.473], [1.457, 5.118, 19.83], [9.233, 6.398, 16.644], [3.664, 7.356, 21.222], [0.25, 0.39, 25.005], [4.03, 0.241, 21.262], [6.969, 0.403, 23.625], [0.802, 6.323, 18.185], [3.369, 4.278, 19.621], [5.501, 0.398, 25.019], [7.402, 7.15, 15.838], [2.842, 5.636, 23.914], [8.348, 4.465, 18.764], [1.395, 9.138, 25.433], [2.86, 5.467, 21.796], [4.204, 5.639, 25.396], [2.836, 9.169, 21.82], [1.396, 5.635, 25.433], [7.802, -0.352, 19.45], [6.649, 5.651, 25.447], [1.399, 2.136, 25.432], [8.024, 5.68, 21.762], [4.254, 3.895, 23.431], [0.252, 7.388, 25.01], [4.25, 0.393, 23.433], [0.251, 3.888, 25.009], [4.136, 1.122, 18.243], [6.865, 7.076, 19.395], [4.207, 2.147, 25.388], [5.281, 6.017, 21.337], [9.81, 4.528, 17.32], [9.813, 7.956, 17.902], [4.096, 7.366, 19.282], [8.743, 0.362, 21.16], [3.565, 2.165, 21.789], [8.414, 3.98, 20.723], [9.497, 0.402, 23.422], [0.047, -0.406, 20.818], [9.501, 7.396, 23.426], [4.254, 7.387, 23.436], [9.454, 9.151, 25.38], [5.501, 3.898, 25.021], [8.087, 5.651, 23.914], [4.715, 2.852, 17.328], [6.972, 7.399, 23.628], [6.65, 2.149, 25.441], [6.647, 9.149, 25.438], [1.525, 7.154, 20.603], [4.392, 3.993, 21.356], [8.242, 8.986, 21.828], [1.723, 0.388, 23.617], [9.455, 5.646, 25.387], [5.288, 0.485, 19.761], [8.085, 2.152, 23.91], [2.84, 9.139, 23.916], [5.353, 8.743, 21.19], [6.835, 7.326, 21.296], [2.374, 2.416, 14.467], [9.499, 3.9, 23.425], [1.728, 7.386, 23.624], [6.972, 3.905, 23.63], [1.724, 3.887, 23.619], [2.767, 0.704, 19.754], [9.457, 2.148, 25.382], [5.503, 7.395, 25.023], [2.84, 2.139, 23.911], [5.947, 8.895, 18.516], [9.095, 1.721, 19.424], [6.585, 2.273, 11.932], [0.816, 0.965, 18.843], [6.525, 2.889, 15.778], [8.264, 1.53, 10.921], [0.911, 3.681, 18.272], [6.547, 0.04, 12.793], [3.662, 5.708, 16.964], [-0.094, 4.411, 20.7], [2.321, 1.475, 17.267], [4.672, 6.655, 14.259], [5.524, 4.162, 11.33], [0.44, 6.811, 14.593], [8.837, 9.01, 12.98], [2.681, 3.645, 16.503], [3.924, 0.234, 14.163], [9.328, 0.359, 17.33], [-0.108, 2.921, 14.122], [2.152, 7.934, 15.513], [4.766, 8.617, 12.928], [8.856, 3.272, 16.122], [4.735, 2.572, 13.231], [5.621, 5.258, 18.686], [2.668, 7.69, 17.678], [6.405, 5.253, 16.126], [0.918, 9.231, 17.975], [7.875, 8.445, 17.3], [2.223, 10.244, 15.621], [3.943, 4.923, 12.902]]}, "run_times": ["melt and quench of 2 cells with the learned potential PET-MAD, 64 runs (174 atoms): 2,532 to 4,941 s each on 4 vCPUs (AMD EPYC, Intel Xeon).", "r²SCAN relaxation in VASP, 127 runs (174 atoms): 2,236 to 8,205 s each on 16 vCPUs (AMD EPYC, Intel Xeon).", "HSE06 single point in VASP, 4 runs (174 atoms): 1,864 to 2,504 s each on 16 vCPUs (AMD EPYC, Intel Xeon)."]}